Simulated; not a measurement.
{"formula": "LiPd2Ge", "space_group": "Fm-3m", "property": "sound speeds, the Debye temperature, and rough estimates of the thermal conductivity", "method": {"name": "Christoffel's equation for sound, starting from the crystal as relaxed in LDA", "program": "dft", "run_in": "LDA", "by_quantity": ["Debye temperature, longitudinal speed of sound, transverse speed of sound: LDA, from the elastic constants"], "in_general": "The elastic constants, from strained cells in the ground state's own method, give the speeds and the Debye temperature. Cahill's model gives the conductivity of a glass, and Slack's formula a rough one for the crystal, with no scattering calculated and the anharmonicity guessed from Poisson's ratio. In our test on 51 measured crystals, with r²SCAN's elastic constants, Slack's was typically off by a factor of 2.6, either way. The ground state's own program gives the stresses. Our own scripts fit the elastic constants to them, and apply the published formulas."}, "structure": {"cell": {"a": 5.926}, "sites": [["Li", "4a", 0, 0, 0], ["Pd", "8c", 0.25, 0.25, 0.25], ["Ge", "4b", 0.5, 0.5, 0.5]], "relaxed_in": "LDA", "starting_structure": "a calculated one from the Materials Project"}, "values": {"longitudinal_sound_speed_of_a_polycrystal_in_km/s": 4.65, "shear_sound_speed_of_a_polycrystal_in_km/s": 1.89, "Debye_mean_of_the_sound_speeds_in_km/s": 1.95, "highest_sound_speed_in_any_direction_in_km/s": 5.33, "lowest_sound_speed_in_any_direction_in_km/s": 0.86, "acoustic_impedance_of_a_polycrystal_in_MRayl": 43.4, "Debye_temperature_from_the_elastic_constants_in_K": 247, "least_lattice_thermal_conductivity_at_300_K_by_Cahill's_model_in_W/(m_K)": 0.77, "lattice_thermal_conductivity_at_300_K_by_Slack's_formula_in_W/(m_K)": null}, "notes_on_the_results": {"notes": ["Sound, from the elastic constants by the DFT code's LDA: in a polycrystal 4.65 km/s lengthwise and 1.89 in shear, from a bulk modulus of 157 GPa, a shear modulus of 33.3 GPa and a density of 9.34 g/cm³. Its acoustic impedance is 43.4 MRayl.", "The three waves' speeds in km/s are 4.22, 2.95 and 2.95 along a. Over all directions they range from 0.86 to 5.33.", "Debye temperature: 247 K, from a mean speed of 1.95 km/s, which is over the single crystal's directions and weights the slowest waves most.", "Cahill's model gives 0.77 W/(m K) at 300 K for the conductivity that its lattice would have as a glass, which is roughly the least that it could have.", "In LDA it is a metal, whose electrons carry and scatter heat, so Slack's estimate is left out."]}, "run_times": {"this_calculation": ["LDA relaxation in a fixed cell for the elastic constants, 2 runs (4 atoms, 18×18×18 k-mesh, 3 steps): 11 to 15 s each on 16 vCPUs."]}}